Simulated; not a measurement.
{"subject": "Diffusion of one Ga adatom on monolayer MoSe₂", "series": ["Adatoms on monolayer MoSe₂, in which the adatom changes", "Ga adatoms on free-standing monolayers, in which the monolayer changes"], "substrate": "The cell has Mo₁₆Se₃₂ and one adatom, in 13.22 × 13.22 Å at 60°, and is 18.8 Å high. The sheet is free-standing, with no atom held, and its unstrained r²SCAN+rVV10 lattice constant is 3.304 Å. The clean slab was relaxed in each semilocal method, also from one random shake, which found nothing lower by over 0.02 eV.", "method": {"r²SCAN+rVV10": "Plane-wave PAW in the DFT code, with a cutoff of 450 eV (the middle of a smooth one), 2 × 2 k-points centred on Γ, Gaussian smearing of 0.01 eV extrapolated to zero, and a dipole correction. Spin is collinear, with a free moment. Each site and saddle is converged to 0.03 eV/Å on DFT's own forces, and each saddle's DFT curvature along its path is negative or nearly zero, unless a doubt says otherwise. Forces had an SCF tolerance of 1e-6 eV an atom, which is looser than the default. Each energy had the default, and the program's search for lower electronic states.", "rev-vdW-DF2": "Converged in the same way at its own lattice constant (-0.0%), with a cutoff of 420 eV. Its points began at r²SCAN+rVV10's, and it had no search of its own for other sites or paths.", "PBEsol": "Converged in the same way at its own lattice constant (-1.1%), with a cutoff of 420 eV. Its points began at r²SCAN+rVV10's, and it had no search of its own for other sites or paths.", "HSE06+D3(BJ)": "Single points on r²SCAN+rVV10's structures, at 420 eV, with the search for lower electronic states. D3 has its published weights, under which its coefficients can jump along a path, so the barriers are HSE06's without it. Only each route's highest saddle was repeated.", "search": "The learned potential PET-MAD-S v1.6.0, corrected to this case's 27 r²SCAN+rVV10 points, proposed the structures. From 7 unlike places it found 1 site and traced 1 path between sites. Exchange with the surface's atoms isn't covered. Every energy here is DFT's, but which sites a saddle joins, and the stability of each point in other directions, rest on that corrected potential.", "left_out": "The energies have no zero-point or thermal part, and no spin–orbit coupling. The cell is neutral, and the surface has no defects but those named."}, "known_errors": ["Against 87 measured barriers on flat faces, mostly of metals, r²SCAN+rVV10's median error is 26% (0.08 eV), more often too high than too low, which misses our mark of 20%. Between cases that share an adatom or a substrate and differ by over 0.1 eV, it has the right order in 169 of 186 pairs, with a mean error of 47% of the mean difference. The measurements have errors too, and those of different laboratories sometimes differ severalfold. Only 9 of them aren't on metals (Ge(001), Si(001), TiO2(110), graphene), and there the median error is 31% (0.09 eV), or 26% in PBEsol.", "Against 26 measured adsorption energies of metal atoms, nearly all on metals, r²SCAN+rVV10's median error is 26% (0.53 eV; always guessing the measured median gives 15%), and it binds too strongly in 21. That misses our mark of 10%.", "A harder search from other starts, begun on another potential, was made for 10 random cases of this sort. It changed 1 of 8 barriers by over 0.03 eV (+0.03 eV), and 1 more had a value in only one of the searches. Rearranged structures are only met by chance, and it met one over 0.1 eV below the usual search's lowest in none of those cases. In one its lowest site was 0.4 eV (15%) higher.", "In 5 random cases on sheets, a wider cell changed barriers by a mean of 0.01 eV (2% of their mean size) and at most 0.02 eV, and adsorption energies by a mean of 0.03 eV (1% of their mean size) and at most 0.08 eV. In 1 case the larger cell gave no barrier."], "meanings": "An adsorption energy is from the clean slab and the free atom, and is negative where the atom binds. A barrier for hopping is the highest saddle on the lowest route that was found from the adatom's lowest site to a copy of it, less that site's energy. A structure counts as rearranged, and not as a site, if an atom of the slab has left its place, or if the adatom lies over 2 Å below where it would touch the slab from above (by covalent radii).", "doubts": ["Some of these results are doubtful; see the notes after them."], "energies_eV": {"barrier for hopping, in the easiest direction": {"r²SCAN+rVV10": 0.148, "rev-vdW-DF2": 0.133, "PBEsol": 0.193, "HSE06": 0.215}, "adsorption energy": {"r²SCAN+rVV10": -1.224, "rev-vdW-DF2": -1.224, "PBEsol": -1.37, "HSE06+D3(BJ)": -1.451}}, "agreement_between_methods": ["The barrier for hopping spans 0.082 eV among these 4 methods, or 48% of their mean size.", "The adsorption energy spans 0.227 eV among these 4 methods, or 17% of their mean size.", "They agree on the sign of each energy that more than one of them gives."], "rates_per_second": {"about": "At 25, 100, 250 and 400 °C, for crossing one copy of that saddle from the site that its barrier counts from, by transition-state theory with no tunnelling or recrossing. Every method takes r²SCAN+rVV10's prefactors, which treat the adatom alone, on a held slab, as a quantum harmonic oscillator. The prefactors haven't been checked against measurements, and an error of 0.1 eV in a barrier changes a rate 49-fold at 25 °C and 5.6-fold at 400 °C.", "hopping, in the easiest direction": {"prefactor": "4.1e12, 4.0e12, 4.0e12, 4.0e12 (from vibrations of 2.1, 2.3 and 3.4 THz at the site, and 1.3 and 3.1 THz across the saddle)", "note": "The barrier is under 3 kT from 250 °C in rev-vdW-DF2, and from 400 °C in r²SCAN+rVV10. The motion is then no longer by separate hops, and the rate is only a scale.", "r²SCAN+rVV10": "1.3e10, 4.1e10, 1.5e11, 3.1e11", "rev-vdW-DF2": "2.3e10, 6.5e10, 2.1e11, 4.1e11", "PBEsol": "2.2e9, 1.0e10, 5.6e10, 1.4e11", "HSE06": "9.4e8, 5.0e9, 3.4e10, 9.9e10", "fastest_over_slowest": "24, 13, 6.2, 4.1"}}, "routes_in_r²SCAN+rVV10": {"barrier for hopping, in the easiest direction": "Routes of this height span the whole plane. On the corrected potential one of them has 1 move, of 3.3 Å, and advances by (3.3, 0.0) Å."}, "sites_and_saddles_in_r²SCAN+rVV10": {"lowest site": {"place": "the site above Mo", "nearest_neighbours_A": "1 Se at 2.72, 2 Se at 2.76, 1 Mo at 3.56", "height_over_the_clean_slab's_outermost_atom_A": 1.93, "most_displaced_atom_of_the_slab": "Mo, by 0.05 Å", "adatom's_Bader_charge_e": 0.58, "adatom's_Hirshfeld_moment_muB": 0.04, "cell's_moment_muB": 1.0, "highest_filled_and_lowest_empty_level_at_the_sampled_k_points_from_the_vacuum_eV": {"HSE06+D3(BJ)": [-3.77, -3.34]}, "atoms_around_the_adatom_A": "Ga 0.00 0.00 0.00; Se 0.00 -1.92 -1.94; Se 1.69 1.01 -1.93; Se -1.69 1.01 -1.93; Mo 0.00 0.04 -3.56; Se 3.33 -1.88 -1.91; Se -3.33 -1.88 -1.91"}, "saddle of the hop": {"energy_over_the_lowest_site_eV": 0.148, "place": "a hexagon's centre", "nearest_neighbours_A": "1 Se at 2.80, 1 Se at 2.90, 1 Se at 2.91", "height_over_the_clean_slab's_outermost_atom_A": 2.18, "most_displaced_atom_of_the_slab": "Se, by 0.04 Å", "adatom's_Bader_charge_e": 0.5, "adatom's_Hirshfeld_moment_muB": 0.23, "cell's_moment_muB": 1.0, "highest_filled_and_lowest_empty_level_at_the_sampled_k_points_from_the_vacuum_eV": {"r²SCAN+rVV10": [-3.77, -3.64], "HSE06+D3(BJ)": [-3.77, -3.41]}, "adatom's_rough_share_of_the_motion_along_the_path": 0.87, "atoms_around_the_adatom_A": "Ga 0.00 0.00 0.00; Se -0.01 1.76 -2.18; Se 1.62 -1.08 -2.15; Se -1.65 -1.08 -2.15; Mo 1.65 0.81 -3.83; Mo -1.67 0.81 -3.83"}}, "clean_surface": {"band_edges_on_a_Γ_centred_3x3_mesh_from_the_vacuum_eV": {"r²SCAN+rVV10": [-5.58, -4.01], "HSE06+D3(BJ)": [-5.72, -3.81]}, "the_same_at_the_k_points_of_the_adatom's_runs,_which_can_miss_the_edges": {"r²SCAN+rVV10": [-5.69, -3.86], "HSE06+D3(BJ)": [-5.86, -3.64]}}, "free_atom": {"moment_muB": {"r²SCAN+rVV10": 1.0, "rev-vdW-DF2": 1.0, "PBEsol": 1.0, "HSE06+D3(BJ)": 1.0}}, "notes_on_the_results": {"doubts": ["For the saddle of the hop, the program warned in r²SCAN+rVV10 that it couldn't confirm the electronic state as the lowest.", "In r²SCAN+rVV10 the lowest site has partly filled or nearly touching levels, so the energy and moment there may depend on the cell and the k-mesh, and no polaron was sought.", "For the lowest site, the program warned in HSE06+D3(BJ) that D3's coefficients switch near this geometry, which affects the adsorption energy."]}, "run_times": ["r²SCAN+rVV10 scan of a sheet's lattice constant in the DFT code (3 atoms): 17 s on 8 vCPUs (AMD EPYC).", "r²SCAN+rVV10 relaxation of a clean slab (48 atoms): 177 s on 16 vCPUs (AMD EPYC).", "search for sites and paths on the learned potential PET-MAD-S v1.6.0 (49 atoms): 47 s on 8 vCPUs (AMD EPYC).", "r²SCAN+rVV10 single points that steer the search in the DFT code, 4 runs (49 atoms): 11 to 16 s each on one H100.", "search for sites and paths on the learned potential PET-MAD-S v1.6.0, corrected to the DFT points so far, 3 runs (49 atoms): 73 to 181 s each on 8 vCPUs (AMD EPYC, Intel Xeon).", "r²SCAN+rVV10 points that settle a minimum, and its search for lower states, in the DFT code, 2 runs (49 atoms): 45 to 46 s each on one H100.", "r²SCAN+rVV10 points that settle a saddle, and its search for lower states, in the DFT code (49 atoms): 77 s on one H100.", "r²SCAN+rVV10 single point of a clean slab, with the search for lower states, in the DFT code (48 atoms): 176 s on 16 vCPUs (AMD EPYC).", "r²SCAN+rVV10 states of a free atom in the DFT code (1 atoms): 423 s on 8 vCPUs (Intel Xeon).", "r²SCAN+rVV10 single point of a clean slab, for its band edges, in the DFT code (48 atoms): 9 s on one H200.", "r²SCAN+rVV10 single points for the adatom's vibrations in the DFT code, 2 runs (49 atoms): 22 to 25 s each on one H100.", "rev-vdW-DF2 scan of a sheet's lattice constant in the DFT code (3 atoms): 22 s on 8 vCPUs (AMD EPYC).", "rev-vdW-DF2 relaxation of a clean slab, 2 runs (48 atoms): 13 to 74 s each on 16 vCPUs (AMD EPYC).", "rev-vdW-DF2 single point of a clean slab, with the search for lower states, in the DFT code (48 atoms): 49 s on 16 vCPUs (AMD EPYC).", "rev-vdW-DF2 states of a free atom in the DFT code (1 atoms): 117 s on 8 vCPUs (AMD EPYC).", "rev-vdW-DF2 points that settle a saddle, and its search for lower states, in the DFT code (49 atoms): 51 s on one H100.", "rev-vdW-DF2 points that settle a minimum, and its search for lower states, in the DFT code (49 atoms): 43 s on one H100.", "PBEsol scan of a sheet's lattice constant in the DFT code (3 atoms): 14 s on 8 vCPUs (AMD EPYC).", "PBEsol relaxation of a clean slab, 2 runs (48 atoms): 9 to 67 s each on 16 vCPUs (AMD EPYC).", "PBEsol single point of a clean slab, with the search for lower states, in the DFT code (48 atoms): 39 s on 16 vCPUs (AMD EPYC).", "PBEsol states of a free atom in the DFT code (1 atoms): 41 s on 8 vCPUs (AMD EPYC).", "PBEsol points that settle a saddle, and its search for lower states, in the DFT code (49 atoms): 50 s on one H100.", "PBEsol points that settle a minimum, and its search for lower states, in the DFT code (49 atoms): 34 s on one H100.", "HSE06+D3(BJ) single point of a clean slab, with the search for lower states, in the DFT code (48 atoms): 41 s on one H200.", "HSE06+D3(BJ) states of a free atom in the DFT code (1 atoms): 130 s on 8 vCPUs (Intel Xeon).", "HSE06+D3(BJ) single point of a clean slab, for its band edges, in the DFT code (48 atoms): 15 s on one H200.", "HSE06+D3(BJ) single points, with the search for lower states, in the DFT code (49 atoms): 161 s on one H100."]}